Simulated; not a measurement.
{"formula": "C16H12F6N2O2Pd", "space_group": "P-1", "property": "Bader charges", "method": {"name": "r²SCAN+rVV10, with Bader's analysis of the density", "program": "our DFT code", "known_error": "In our tests on over 100 crystals, our DFT code's and VASP's mean charges of an element differed by 0.01 e in the median, and by about 0.3 e at most, in perchlorates, where our DFT code's match a calculation with all the electrons."}, "notes": ["Sites are numbered by element in the order of the structure's list, and are given only where an element's atoms differ by 0.05 e or more.", "A Bader charge is not an oxidation state: in a salt it's usually smaller, and in an alloy it also counts how the atoms share the space.", "Our own script averages the atoms' charges, and gives any maximum of the density on a bond between two like atoms of a non-metal or metalloid to those atoms.", "The remaining notes are on the crystal's structure and ground state.", "In a crystal of molecules, the gap in r²SCAN+rVV10 was typically 35 to 45% narrower than by G₀W₀ in our tests."], "structure": {"cell": {"a": 6.883, "b": 10.903, "c": 11.77, "alpha": 65.88, "beta": 81.79, "gamma": 81.04}, "sites": [["N", "2i", 0.2068, 0.1729, 0.4154], ["N", "2i", 0.2496, 0.009, 0.3012], ["H", "2i", 0.1152, 0.5595, 0.2624], ["H", "2i", 0.13, 0.4246, 0.1362], ["H", "2i", 0.1449, 0.9189, 0.8892], ["H", "2i", 0.1618, 0.4404, 0.4914], ["H", "2i", 0.2159, 0.1875, 0.5828], ["H", "2i", 0.2324, 0.5016, 0.6832], ["H", "2i", 0.2643, 0.005, 0.0218], ["H", "2i", 0.3312, 0.7812, 0.9463], ["H", "2i", 0.3627, 0.6409, 0.8394], ["H", "2i", 0.3955, 0.9472, 0.852], ["H", "2i", 0.4594, 0.4841, 0.7435], ["H", "2i", 0.4473, 0.5377, 0.5794], ["Pd", "2i", 0.2535, 0.9707, 0.4834], ["C", "2i", 0.1405, 0.4503, 0.306], ["C", "2i", 0.1495, 0.3752, 0.2346], ["C", "2i", 0.1652, 0.3848, 0.433], ["C", "2i", 0.1777, 0.2847, 0.9914], ["C", "2i", 0.1858, 0.2348, 0.2907], ["C", "2i", 0.1969, 0.2453, 0.4846], ["C", "2i", 0.2095, 0.1595, 0.1036], ["C", "2i", 0.2099, 0.1434, 0.2284], ["C", "2i", 0.2505, 0.0304, 0.1021], ["C", "2i", 0.274, 0.941, 0.2252], ["C", "2i", 0.2917, 0.8745, 0.8678], ["C", "2i", 0.2918, 0.853, 0.7502], ["C", "2i", 0.3284, 0.7932, 0.2669], ["C", "2i", 0.332, 0.7231, 0.7512], ["C", "2i", 0.3331, 0.6895, 0.6483], ["C", "2i", 0.3726, 0.5443, 0.665], ["O", "2i", 0.2537, 0.962, 0.655], ["O", "2i", 0.2999, 0.7719, 0.5374], ["F", "2i", -0.0014, 0.3561, 0.9981], ["F", "2i", 0.1897, 0.7183, 0.3473], ["F", "2i", 0.1872, 0.2593, 0.888], ["F", "2i", 0.3538, 0.7586, 0.1671], ["F", "2i", 0.3123, 0.3727, 0.9691], ["F", "2i", 0.4987, 0.7501, 0.3223]], "relaxed_in": "r²SCAN+rVV10", "starting_structure": "a measured one from the Crystallography Open Database"}, "values": {"mean_charges_e": {"N": -1.24, "H": 0.07, "Pd": 0.92, "C": 0.44, "O": -1.14, "F": -0.68}, "charges_of_unlike_sites_e": {"H1": 0.09, "H2": 0.1, "H3": 0.05, "H4": 0.07, "H5": 0.14, "H6": 0.05, "H7": 0.1, "H8": 0.05, "H9": 0.05, "H10": 0.05, "H11": 0.05, "H12": 0.04, "C1": -0.03, "C2": 0.0, "C3": 0.0, "C4": 1.79, "C5": 0.5, "C6": 0.53, "C7": 0.01, "C8": 0.46, "C9": -0.02, "C10": 0.49, "C11": -0.03, "C12": 0.76, "C13": 1.84, "C14": -0.02, "C15": 0.77, "C16": -0.02}, "mean_basin_volumes_Å3": {"N": 11.9, "H": 6.4, "Pd": 18.1, "C": 8.8, "O": 14.3, "F": 15.2}}, "ground_state": {"method": "r²SCAN+rVV10", "program": "our DFT code", "energy_above_hull_meV_per_atom": 287, "magnetic_order": "none"}, "notes_on_the_results": {"notes": ["The basins leave out 4% of the cell, where the density is under 0.001 electrons per bohr³.", "The remaining notes are on the crystal's structure and ground state.", "Its volume ends 8% smaller than in the measured structure from which it began. The calculation leaves out thermal and zero-point expansion."]}, "run_times": {"this_property": ["Our DFT code, r²SCAN+rVV10 single point with Bader charges (78 atoms, 60 k-points): 1.8 min on 16 vCPUs (Intel Xeon)."]}}